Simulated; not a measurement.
{"formula": "SrCoZn2Ga", "space_group": "P4/mmm", "property": "magnetic ground state among collinear orders", "method": {"name": "r²SCAN", "program": "dft", "known_error": "On metals of V to Ni other than oxides and halides in our tests, it told rightly whether a magnet has a net moment or is an antiferromagnet in 82 of 96, made strong magnets' net moments 14% too large on average, and gave moments to 13 of 22 that have no magnetic order. Its competing phases and elements may have used any of our builds. Put on one zero, their energies agreed within 0.13 meV per atom in nine of ten, but about one magnetic run in fifty ended in another state."}, "notes": ["The moments are spins alone, and a site's is that within a sphere whose radius is about 0.4 of its atom's shortest bond.", "r²SCAN puts the magnetic metals Cr, Fe and Co too low in energy beside many of their compounds, so one that has been made can seem unstable, most of all where that element is among its competing phases.", "Plain r²SCAN's moments in the antiferromagnetic metals that we tested were about right where the measured ones are large, but 1 to 2 μB too high where those are about 2 μB or less. Plain r²SCAN also gives moments, small or large, to many metals that have no magnetic order."], "caution": "Some of these results are doubtful; see the notes after them.", "structure": {"cell": {"a": 4.67, "c": 4.536}, "sites": [["Sr", "1a", 0, 0, 0], ["Co", "1d", 0.5, 0.5, 0.5], ["Zn", "2e", 0, 0.5, 0.5], ["Ga", "1c", 0.5, 0.5, 0]], "relaxed_in": "r²SCAN", "starting_structure": "a calculated one from the Alexandria database"}, "values": {"magnetic_order": "antiferromagnetic", "kind_of_order_is_decided_in_this_method": true, "net_moment_μB_per_formula_unit": 0.0, "site_moments_μB": {"Co": [0.86, -0.86]}, "list_of_orders": [{"order": "the ground state's order (spins opposed in all of the Co–Co pairs at 4.52 Å and all at 4.66 Å)", "energy_meV_per_magnetic_atom": -18.2}, {"order": "spins opposed in none of the Co–Co pairs at 4.52 Å and all at 4.66 Å", "energy_meV_per_magnetic_atom": -11.3}, {"order": "spins opposed in all of the Co–Co pairs at 4.52 Å and half at 4.66 Å (0.3 μB on Co)", "energy_meV_per_magnetic_atom": -5.4}, {"order": "parallel spins (0.2 μB on Co)", "energy_meV_per_magnetic_atom": 0}]}, "ground_state": {"method": "r²SCAN", "program": "dft", "energy_above_hull_meV_per_atom": 102}, "notes_on_the_results": {"notes": ["By their coarse meshes of k-points, the list's energies can be several meV off.", "Spins are opposed in all of the Co–Co pairs at 4.54 Å and in all at 4.67 Å. The spins form alternating (111) layers, 2.7 Å apart.", "This is the lowest state found from eight collinear starts. The list's distances and energies, per Co, are from rougher runs with fewer k-points, on the structure relaxed from parallel spins. With the two compared states relaxed and with the full k-points, this state lies 16.1 meV per Co below parallel spins. The list leaves out the state without moments, which lies at +4.4."]}}